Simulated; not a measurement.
{"formula": "CoRh2Te4", "space_group": "C2/m", "property": "orbital make-up of the electronic states", "method": {"name": "r²SCAN, with Löwdin's projections of the states", "program": "our DFT code", "known_error": "In our tests on 61 crystals, our DFT code and VASP agreed within 0.05 eV on a centre and 1 point on a share nine times in ten, but another choice of orbitals often changes a share by 10 to 60% of itself, and typically moves a centre by 0.1 eV, or by 0.3 for an early metal's d and 0.7 for a metal's p."}, "notes": ["Our DFT code projects the states on free atoms' orbitals, made orthogonal by Löwdin's method, and our own script averages over energy, so counts and shares are approximate.", "A shell's centre is the mean energy of the middle 80% of its filled states, over all its element's atoms, and its marks are the means around their 10% and 90% points. Its count includes its share of the bonds, so a formally empty shell has one too.", "Energies are from the Fermi level, and states are counted down to −12 eV, or −17 for Te 5s and Te 5p. A shell may have gaps between its marks, so its centre is a mean and needn't be a level. Weight in a distant band can pull a mark far out, and the centre too.", "Densities of states are of both spins, and are converged to about 5%, except beside narrow peaks and in dips. Those at the Fermi level are averaged over about 0.1 eV, so beside a steep edge they take in its tail.", "The rest of the states lies in shells that aren't named, such as most elements' outer s, or in no orbital, as between the atoms. Most metals' empty p shells aren't projected on, so their neighbours' counts and shares take in part of that weight.", "These states are calculated without spin–orbit coupling, which would split Te 5p.", "The remaining notes are on the crystal's structure and ground state.", "r²SCAN can give a metal moments that are too large, or that the real one lacks, and can choose the wrong order.", "r²SCAN puts the magnetic metals Cr, Fe and Co too low in energy beside many of their compounds, so this crystal's energy above the hull may be too high."], "structure": {"cell": {"a": 12.915, "b": 4.039, "c": 6.971, "beta": 121.99}, "sites": [["Co", "2a", 0, 0, 0], ["Rh", "4i", 0.2529, 0, 0.2607], ["Te", "4i", 0.1279, 0, 0.4634], ["Te", "4i", 0.372, 0, 0.0374]], "relaxed_in": "r²SCAN", "starting_structure": "a calculated one from the Alexandria database"}, "values": {"filled_shells": {"Co 3d": {"electrons_per_atom": 7.8, "centre_eV": -2.32, "lower_mark_eV": -4.4, "upper_mark_eV": -0.8}, "Rh 4d": {"electrons_per_atom": 8.3, "centre_eV": -2.93, "lower_mark_eV": -5.1, "upper_mark_eV": -1.3}, "Te 5s": {"electrons_per_atom": 1.8, "centre_eV": -12.07, "lower_mark_eV": -13.1, "upper_mark_eV": -8.0}, "Te 5p": {"electrons_per_atom": 4.2, "centre_eV": -3.88, "lower_mark_eV": -6.1, "upper_mark_eV": -1.0}}, "states_at_the_fermi_level_per_eV_per_atom": 0.26, "mean_states_per_eV_per_atom_in_ranges_from_the_fermi_level": {"−1.5 to 0 eV": 0.72, "−0.3 to 0 eV": 0.33, "0 to 0.3 eV": 0.28, "0 to 1.5 eV": 0.57}, "shares_at_the_fermi_level_percent": {"Te 5p": 45, "Co 3d": 26, "Rh 4d": 23, "Te 5s": 3, "the rest": 4}, "states_at_the_fermi_level_per_eV_per_atom_of_its_element": {"Co 3d": 0.47, "Rh 4d": 0.21, "Te 5s": 0.012, "Te 5p": 0.2}}, "ground_state": {"method": "r²SCAN", "program": "our DFT code", "energy_above_hull_meV_per_atom": 67, "magnetic_order": "antiferromagnetic"}, "notes_on_the_results": {"notes": ["Within 1.5 eV of the Fermi level the density of states, per eV and atom and averaged over about 0.1 eV, is highest (1.12) at −1.00 eV. Within 1.5 eV of the Fermi level it is lowest (0.26) at +0.05 eV."]}, "run_times": {"this_property": ["Our DFT code, r²SCAN single point with density of states (14 atoms, 9×9×9 k-mesh, 17×17×17 k-mesh for the density of states, spin-polarised): 7.0 min on 16 vCPUs (AMD EPYC)."]}}